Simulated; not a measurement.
{"material": "amorphous In₃₈Sn₃₁Zn₃₁ oxide", "family": "amorphous oxide semiconductors", "design": {"base": "Zn", "second": "In", "second_percent": 38, "third": "Sn", "third_percent": 31, "fourth": null, "fourth_percent": 0}, "nominal_atomic_percent": {"In": 15.2, "O": 60.0, "Sn": 12.4, "Zn": 12.4}, "method": "One cell of this glass, which learned potentials quenched from the melt and DFT then relaxed. One cell's values scatter about the glass's. Springs kept the hot anions from pairing. So fast a quench leaves more disorder than a real glass has, and the composition may really crystallise or unmix. VASP then calculated the cells in r²SCAN+rVV10 at one k-point, without spin. A cell counts as relaxed if no force is over 0.15 eV/Å. A learned potential proposes how the ions follow a strain or a field, and directions in which it slides are pinned. That can leave one cell's modulus a fifth too high. The moduli are Voigt's averages, an upper bound. Neighbours are counted within 1.32 times the cation's usual distance to its three nearest anions, and their means are over the cations. The mean bond length averages each kind of bond's median. The formation energy is from the elements' crystals and molecules, whose runs had their own cutoff and k-meshes, with no correction. The electrons' responses are plain r²SCAN's. ε∞ is from our DFT code, by perturbation theory on a 3×3×3 mesh, with the cells as VASP had relaxed them. The ions' part of κ is VASP's, with Born charges from a finite field at one k-point. The spectrum is VASP's, of independent electrons on a 3×3×3 mesh, with the empty bands raised by HSE06's shift. Tauc's line is fitted where α is 30,000 to 200,000 per cm, and no gap is given where it ends well below the cells' lowest transitions. The index is at 633 nm, from our DFT code's ε∞, with that spectrum's dispersion.", "check_against_measurements": {"summary": "Against measurements on dense films and bulk glasses of oxides and oxynitrides, this method's mean error, and its root-mean-square error in a change, were: density 1% low and 5% (45 cases); Young's modulus 18% low and 21% (29 cases); index 1% high and 3% (34 cases); dielectric constant κ 3% low and 37% (76 cases); Tauc gap 13% low and 23% (31 cases, and 1 with no value). Over amorphous materials of all sorts, they were 1% high and 2% for 50 bond lengths, and 1% high and 13% for 53 coordination numbers. No formation energy or thermal conductivity was compared. Those cases had ε∞ from VASP's finite field at one k-point, so the index and κ with our DFT code's ε∞ haven't been compared with measurements.", "properties": {"density": {"bar": "met", "least_change_taken_as_resolved": "12%"}, "Young's modulus": {"bar": "missed, with an error in a change of 21% (23% among films), against a bar of 11% and 64% for predicting no change", "least_change_taken_as_resolved": "26%"}, "refractive index": {"bar": "missed, with an error in a change of 4.1% among films, against a bar of 3.5% and 19% for predicting no change", "least_change_taken_as_resolved": "7%"}, "dielectric constant κ": {"bar": "missed, with an error in a change of 37% (45% among films), against a bar of 15% and 90% for predicting no change", "least_change_taken_as_resolved": "57%"}, "mean bond length": {"bar": "missed, with an error in a change of 2.7% among films, against a bar of 2% and 22% for predicting no change", "least_change_taken_as_resolved": "4%"}, "mean coordination number": {"bar": "missed, with an error in a change of 13% (15% among films), against a bar of 10% and 69% for predicting no change", "least_change_taken_as_resolved": "17%"}}}, "atoms_in_the_cell": {"In": 16, "O": 63, "Sn": 13, "Zn": 13}, "density_g_per_cm3": 6.516, "youngs_modulus_gpa": 118.251, "mean_coordination": 5.405, "mean_bond_length_angstrom": 2.096, "formation_energy_ev_per_atom": -1.73, "static_dielectric_constant": 16.809, "refractive_index": 2.154, "bulk_modulus_gpa": 123.961, "shear_modulus_gpa": 44.09, "electronic_dielectric_constant": 4.374, "hse06_gap_between_levels_at_gamma_ev": 2.19, "failures": [], "structure_from_the_learned_potential": {"cubic_cell_side_angstrom": 11.033, "positions_angstrom": {"In": [[0.042, 1.627, 6.806], [3.704, 4.711, 9.432], [1.712, 9.825, 7.081], [2.47, 5.072, 3.11], [5.46, 1.896, 10.032], [1.937, 6.56, 0.339], [5.258, 0.247, 2.443], [5.73, 3.811, 7.029], [2.599, 2.684, 0.882], [10.959, 9.116, 0.974], [2.49, 10.432, 10.452], [6.234, 8.824, 5.927], [7.717, 1.112, 7.765], [9.284, 7.185, 5.703], [8.035, 1.355, 4.562], [7.305, 10.209, 0.018]], "O": [[9.626, 5.315, 1.259], [0.176, 8.826, 8.331], [0.048, 7.378, 10.856], [7.295, 3.734, 0.548], [9.163, 2.716, 3.06], [10.885, 10.641, 6.248], [1.659, 4.67, 1.118], [2.937, 9.243, 8.623], [5.803, 4.94, 5.266], [3.141, 0.654, 1.069], [2.787, 3.001, 2.989], [2.316, 3.185, 9.838], [9.553, 11.027, 3.48], [8.863, 0.722, 0.51], [4.734, 7.503, 4.899], [5.823, 8.058, 7.944], [7.398, 5.132, 2.893], [1.561, 5.706, 9.301], [2.552, 8.577, 0.312], [6.148, 0.957, 0.669], [5.953, 7.034, 1.821], [9.095, 8.508, 1.605], [4.787, 4.862, 2.782], [9.376, 0.337, 8.686], [0.896, 2.925, 5.335], [4.522, 2.863, 8.409], [10.791, 4.03, 7.37], [0.687, 1.594, 8.787], [3.891, 0.51, 4.06], [7.358, 10.336, 4.902], [0.248, 5.139, 3.655], [1.873, 9.067, 5.159], [8.276, 8.592, 9.952], [7.426, 7.657, 4.481], [9.311, 6.151, 9.333], [9.082, 2.106, 6.289], [6.541, 1.875, 6.228], [2.44, 5.471, 5.206], [6.467, 1.915, 3.239], [3.91, 0.493, 9.402], [4.593, 3.572, 0.14], [9.24, 5.143, 5.206], [4.142, 9.409, 2.558], [0.439, 10.595, 10.714], [4.168, 2.776, 5.509], [7.556, 5.016, 7.832], [0.054, 6.626, 6.694], [2.288, 0.929, 6.63], [8.351, 8.184, 7.226], [4.586, 5.49, 7.779], [9.934, 3.361, 10.051], [4.133, 6.208, 11.015], [1.036, 9.411, 2.623], [2.894, 6.986, 2.394], [7.224, 2.692, 9.036], [5.311, 9.185, 10.67], [1.126, 0.758, 3.709], [6.875, 9.938, 2.102], [4.924, 10.247, 6.709], [6.557, 10.952, 9.052], [9.918, 8.504, 4.304], [0.363, 2.129, 0.914], [6.94, 5.933, 10.345]], "Sn": [[9.314, 4.734, 3.16], [6.043, 6.294, 3.784], [2.52, 1.924, 4.697], [8.288, 9.311, 3.323], [4.908, 9.77, 8.697], [4.382, 8.072, 1.063], [5.772, 5.079, 0.962], [7.417, 7.125, 8.737], [0.561, 4.904, 5.672], [0.22, 10.018, 4.374], [10.367, 1.21, 10.294], [8.141, 4.302, 9.811], [0.096, 6.921, 8.75]], "Zn": [[4.026, 6.066, 6.101], [3.092, 8.259, 3.912], [10.645, 1.482, 2.601], [9.412, 9.484, 8.443], [5.291, 3.352, 3.972], [4.879, 0.888, 5.815], [0.657, 3.751, 9.046], [8.886, 4.027, 6.774], [2.83, 1.806, 8.335], [2.516, 10.69, 2.607], [7.664, 2.068, 1.503], [9.087, 6.979, 0.337], [10.893, 4.027, 0.716]]}}, "structure_relaxed_by_dft": {"cubic_cell_side_angstrom": 11.011, "positions_angstrom": {"In": [[0.042, 1.614, 6.79], [3.689, 4.712, 9.419], [1.708, 9.806, 7.078], [2.463, 5.065, 3.101], [5.456, 1.897, 10.011], [1.938, 6.556, 0.337], [5.233, 0.261, 2.423], [5.717, 3.809, 7.013], [2.6, 2.674, 0.883], [10.922, 9.089, 0.971], [2.475, 10.42, 10.426], [6.212, 8.815, 5.915], [7.697, 1.105, 7.739], [9.254, 7.165, 5.69], [8.018, 1.357, 4.547], [7.302, 10.181, 0.023]], "O": [[9.603, 5.311, 1.254], [0.191, 8.806, 8.323], [0.043, 7.353, 10.835], [7.284, 3.72, 0.54], [9.149, 2.705, 3.059], [10.845, 10.603, 6.244], [1.667, 4.664, 1.107], [2.936, 9.206, 8.609], [5.787, 4.94, 5.256], [3.156, 0.649, 1.076], [2.776, 2.995, 2.983], [2.321, 3.171, 9.82], [9.527, 11.002, 3.472], [8.854, 0.711, 0.516], [4.728, 7.501, 4.892], [5.806, 8.044, 7.921], [7.381, 5.122, 2.885], [1.575, 5.702, 9.269], [2.548, 8.571, 0.311], [6.143, 0.947, 0.655], [5.953, 7.027, 1.822], [9.051, 8.498, 1.601], [4.771, 4.856, 2.773], [9.351, 0.344, 8.675], [0.893, 2.924, 5.324], [4.516, 2.86, 8.389], [10.772, 4.021, 7.359], [0.701, 1.563, 8.766], [3.888, 0.508, 4.056], [7.35, 10.321, 4.917], [0.247, 5.134, 3.638], [1.871, 9.048, 5.16], [8.26, 8.562, 9.934], [7.41, 7.643, 4.471], [9.289, 6.118, 9.304], [9.069, 2.095, 6.27], [6.531, 1.892, 6.202], [2.431, 5.467, 5.205], [6.449, 1.912, 3.229], [3.907, 0.493, 9.383], [4.588, 3.568, 0.15], [9.221, 5.12, 5.194], [4.138, 9.392, 2.562], [0.432, 10.574, 10.698], [4.145, 2.784, 5.504], [7.527, 5.027, 7.797], [0.049, 6.617, 6.681], [2.276, 0.918, 6.606], [8.336, 8.172, 7.214], [4.581, 5.497, 7.778], [9.921, 3.344, 10.025], [4.133, 6.206, 10.994], [1.022, 9.379, 2.618], [2.889, 6.978, 2.393], [7.21, 2.699, 8.995], [5.32, 9.154, 10.646], [1.114, 0.75, 3.713], [6.847, 9.927, 2.111], [4.911, 10.236, 6.703], [6.555, 10.922, 9.026], [9.898, 8.475, 4.287], [0.373, 2.12, 0.91], [6.919, 5.918, 10.325]], "Sn": [[9.293, 4.721, 3.149], [6.023, 6.288, 3.775], [2.513, 1.916, 4.684], [8.26, 9.294, 3.325], [4.898, 9.75, 8.684], [4.379, 8.063, 1.067], [5.77, 5.074, 0.962], [7.393, 7.109, 8.715], [0.55, 4.897, 5.655], [0.213, 9.989, 4.37], [10.348, 1.211, 10.271], [8.136, 4.295, 9.79], [0.089, 6.9, 8.735]], "Zn": [[4.025, 6.047, 6.087], [3.085, 8.244, 3.916], [10.62, 1.458, 2.58], [9.402, 9.471, 8.42], [5.276, 3.34, 3.964], [4.873, 0.892, 5.805], [0.674, 3.736, 9.021], [8.864, 4.01, 6.769], [2.833, 1.797, 8.301], [2.496, 10.656, 2.601], [7.654, 2.06, 1.503], [9.032, 6.969, 0.338], [10.878, 4.024, 0.715]]}}, "run_times": ["r²SCAN response to a field in our DFT code, 4 runs (105 atoms): 31 to 35 s each on one H100."]}